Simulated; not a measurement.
{"formula": "Y3Sc2Sb3", "space_group": "P6_3/mcm", "property": "magnetic ground state among collinear orders", "method": {"name": "r²SCAN+rVV10", "program": "dft", "known_error": "On metals with no moment on V to Ni or in an f shell in our tests, it told rightly whether a magnet has a net moment or is an antiferromagnet in 4 of 7, gave moments to 7 of 18 that have no magnetic order, and made weak magnets' moments several times too large. Its competing phases and elements may have used any of our builds. Put on one zero, their energies agreed within 0.13 meV per atom in nine of ten, but about one magnetic run in fifty ended in another state."}, "notes": ["The moments are spins alone, and a site's is that within a sphere whose radius is about 0.4 of its atom's shortest bond.", "The values with spin–orbit coupling rest on a further run, with no atom moved and the spins started along c. All the others leave it out.", "r²SCAN+rVV10 can give a metal moments that are too large, or that the real one lacks, and can choose the wrong order."], "caution": "Some of these results are doubtful; see the notes after them.", "structure": {"cell": {"a": 8.768, "c": 6.088}, "sites": [["Y", "6g", 0.2476, 0, 0.25], ["Sc", "4d", "1/3", "2/3", 0], ["Sb", "6g", 0.6065, 0, 0.25]], "relaxed_in": "r²SCAN+rVV10", "starting_structure": "a calculated one from the Alexandria database"}, "values": {"magnetic_order": "ferromagnetic", "kind_of_order_is_decided_in_this_method": true, "net_moment_μB_per_formula_unit": 1.54, "magnetisation_T": 0.089, "site_moments_μB": {"Y": 0.06, "Sc": 0.41}, "spin_polarisation_at_fermi_level_percent": -1, "with_spin_orbit": {"sizes_of_spin_moments_μB": {"Sc": 0.4}, "net_spin_moment_μB_per_formula_unit": 1.53}, "without_it_on_the_same_k_points": {"sizes_of_spin_moments_μB": {"Sc": 0.4}, "net_spin_moment_μB_per_formula_unit": 1.52}, "list_of_orders": [{"order": "parallel spins", "energy_meV_per_magnetic_atom": 0}, {"order": "spins opposed in none of the Sc–Sc pairs at 3.04 Å and all at 5.06 Å", "energy_meV_per_magnetic_atom": 3.2}, {"order": "spins opposed in none of the Sc–Sc pairs at 3.04 Å and 1/3 at 5.06 Å", "energy_meV_per_magnetic_atom": 3.7}, {"order": "spins opposed in none of the Sc–Sc pairs at 3.04 Å and 2/3 at 5.06 Å", "energy_meV_per_magnetic_atom": 4.3}]}, "ground_state": {"method": "r²SCAN+rVV10", "program": "dft", "energy_above_hull_meV_per_atom": 33}, "notes_on_the_results": {"notes": ["By their coarse meshes of k-points, the list's energies can be several meV off.", "The polarisation is averaged over about 0.1 eV, and is negative since it favours the minority spin.", "This is the lowest state found from 14 collinear starts. The list's distances and energies, per Sc, are from rougher runs with fewer k-points, on the structure relaxed from parallel spins. With the full k-points, and relaxed only where that promised a gain, the best other state lies 4.6 meV per Sc higher. The list leaves out further states, from +34 up."]}}